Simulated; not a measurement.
{"material": "amorphous SiO₂/largely crystalline HfO₂ with an oxide layer of 75% Ta and 25% Li", "family": "dipole layers between amorphous silica and largely crystalline hafnia", "design": {"dopant": "Li", "codopant": "Ta", "share": 75}, "added_cations_1e14_per_cm2": {"Li": 1.81, "Ta": 5.44}, "method": "Learned potentials made this structure. NEP89 quenched the two films, and PET-MAD relaxed them, and then, with every mass set to 25 u, melted the middle of the stack at 5000 K, held it at 3200 K for 4.5 ps, cooled it to 1400 K in 9 ps and then to 100 K, and relaxed it. r²SCAN at 500 eV (PAW, Γ point, dipole correction) then relaxed it for up to 12 steps, towards 0.12 eV/Å. Atoms tagged 0 stayed where the potentials put them, and those tagged 2 moved as one body. The undoped stacks' and crystalline oxides' values were calculated beforehand in the DFT code, with the same PAW files. A threshold shift is the vacuum step of a blank, which is the same stack with a layer of HfO₂, less this stack's.", "check_against_measurements": "This method missed its check: for six elements, differences between mean shifts were 0.32 V off, where 0.25 was allowed and predicting no change gives 0.44. That supports a large change's direction, and not its size. The other quantities are unchecked. No measured shift was compared for Li.", "limits": "There is no silicon channel, gate metal or fixed charge, and the layer was put at the interface by hand. The potentials have no explicit long-range electrostatics. PET-MAD's energies favour large dipoles more than r²SCAN's do, so it probably exaggerates differences between layers. The slab's free faces can set its gap. The melt's height is fixed by an assumed volume for each oxide, which the added thickness mostly repeats.", "note": "This is one small glass. Its step scatters from glass to glass by 0.6 to 1.2 V, depending on the layer, so only the mean of many is a prediction. A state's shares are as the DFT code divides it among the atoms, and another division would give other shares.", "zero_of_the_shifts": "The blank only adds HfO₂ to HfO₂, which should shift nothing, yet its vacuum step lies 0.26 ± 0.05 V from that of the stack with no layer, for an unknown cause. So the zero of these shifts is unsure by about that much, and those from the blank were mostly more negative than the measured ones.", "threshold_shift_of_all_cells_V": {"mean": -0.517, "standard_error": 0.08, "cells": 126, "mean_from_the_stack_with_no_layer": -0.257}, "r2SCAN": {"vacuum_step_hafnia_less_silica_eV": -0.356, "slab_gap_eV": 3.699, "highest_filled_state_shares": {"O": 0.95, "Si": 0.0, "Hf": 0.05, "Ta": 0.0, "Li": 0.0}, "lowest_empty_state_shares": {"O": 0.35, "Si": 0.02, "Hf": 0.05, "Ta": 0.57, "Li": 0.0}, "threshold_shift_V": -1.434, "largest_force_left_eV_per_angstrom": 0.071, "dopants": {"Li": {"effective_coordination_number": 3.32, "oxygen_bond_angstrom": 2.007, "share_of_its_oxygens_on_Si": 0.62, "share_of_its_oxygens_on_Hf": 0.38}, "Ta": {"effective_coordination_number": 4.93, "oxygen_bond_angstrom": 1.931, "share_of_its_oxygens_on_Si": 0.5, "share_of_its_oxygens_on_Hf": 0.5}}, "Si_O_Si_bridges": 40, "oxygens_on_one_Si": 16, "O_O_bonds": 0}, "structure_from_the_learned_potentials": {"cell_angstrom": [10.5, 10.5, 29.0], "elements": "O O Si O Si O Si O O O O Si O Si O O Si O O O O O O Si O O O O Si O O O Si Si Si O O Si O O Si O Si O O Si Si O O Si O Si Si O Si Si O O O O O O O O O O O Si O O Si Si Hf O O Hf O Hf Hf O O O O O O Hf O Hf O O O O O Hf Hf O Hf Hf O O Hf Hf O O Hf Hf Hf O O Hf O Hf O O O O O O Hf Hf O O O Hf O Hf O O O O O O O O O O O O Hf O O O Hf Hf O O O Ta Ta O O O O O O O Ta Li Ta O O Li O Ta O O O Ta", "tags": "111000110001001010101111110011110111101001001100010100001011100110110101222222112212222211212222122111211211212111222212121211211121111121121121111111111111111111111111", "positions_angstrom": [[7.066, 2.573, 10.316], [4.047, 6.76, 9.034], [1.28, 5.729, 10.546], [10.055, 2.446, 8.972], [4.059, 4.326, 6.022], [10.076, 6.903, 7.813], [4.32, 7.678, 10.344], [5.001, 2.319, 15.804], [9.13, 8.247, 5.935], [6.52, 6.773, 7.777], [8.006, 0.011, 5.867], [3.268, 0.081, 11.194], [5.602, 4.932, 5.956], [1.937, 6.441, 5.714], [1.196, 7.174, 9.749], [5.473, 0.71, 6.604], [3.902, 7.46, 13.079], [7.048, 4.171, 8.009], [8.216, 7.848, 9.733], [9.766, 10.467, 7.72], [8.734, 0.48, 10.204], [3.268, 0.63, 12.713], [1.841, 0.296, 10.311], [2.694, 1.466, 9.407], [5.0, 4.215, 9.577], [8.805, 6.418, 12.02], [3.003, 5.303, 5.176], [2.064, 6.485, 7.339], [7.483, 1.192, 11.06], [4.039, 6.288, 14.159], [1.853, 2.761, 9.756], [4.176, 6.751, 11.653], [3.913, 1.186, 6.448], [8.697, 7.87, 11.287], [6.6, 3.995, 9.64], [0.23, 3.607, 14.114], [2.618, 5.019, 10.05], [9.46, 9.825, 6.23], [7.067, 5.075, 10.784], [7.665, 1.368, 8.061], [1.809, 9.397, 5.971], [7.739, 8.731, 12.267], [6.841, 5.403, 6.953], [6.835, 9.361, 7.98], [5.81, 8.167, 10.069], [0.326, 3.025, 10.295], [6.793, 7.977, 8.835], [0.389, 10.054, 5.446], [3.007, 0.001, 5.739], [0.471, 4.832, 15.124], [3.948, 2.685, 5.73], [3.795, 5.124, 8.987], [1.074, 7.456, 8.174], [0.328, 6.162, 5.409], [9.141, 1.09, 8.736], [9.542, 6.713, 6.287], [1.306, 6.086, 12.089], [3.537, 4.511, 7.502], [4.044, 1.209, 10.288], [2.053, 4.986, 15.47], [0.103, 4.639, 10.28], [3.166, 1.264, 7.894], [1.465, 8.93, 7.534], [3.672, 3.652, 13.89], [3.57, 9.041, 10.806], [2.218, 7.992, 5.209], [8.094, 1.126, 12.578], [3.537, 4.947, 14.899], [8.254, 5.712, 6.174], [10.398, 2.264, 11.65], [6.946, 0.243, 7.11], [7.679, 5.249, 12.316], [9.845, 8.811, 23.387], [2.841, 2.314, 21.818], [8.09, 4.718, 23.814], [8.094, 0.904, 22.298], [9.839, 2.316, 21.815], [4.592, 0.904, 22.302], [2.854, 0.994, 19.145], [7.834, 0.996, 20.028], [2.842, 7.562, 21.802], [1.093, 9.956, 23.819], [5.046, 10.465, 17.207], [8.096, 9.96, 23.819], [9.843, 5.034, 21.999], [6.344, 8.813, 23.391], [6.342, 10.288, 22.009], [1.095, 6.149, 22.282], [0.058, 6.247, 14.431], [8.123, 6.276, 20.16], [4.59, 9.959, 23.824], [0.847, 8.776, 19.51], [9.848, 7.562, 21.799], [2.844, 3.567, 23.4], [6.342, 3.57, 23.395], [8.091, 2.274, 23.771], [6.239, 6.688, 19.516], [9.841, 3.568, 23.397], [9.844, 10.288, 22.003], [10.052, 9.576, 16.935], [1.034, 10.356, 15.719], [8.61, 5.07, 17.522], [4.594, 2.272, 23.775], [5.843, 8.563, 18.967], [6.268, 10.487, 18.995], [1.093, 0.903, 22.297], [10.362, 10.351, 18.92], [1.155, 6.329, 20.108], [1.093, 7.513, 23.757], [9.9, 7.301, 19.725], [1.093, 4.712, 23.815], [2.714, 7.602, 19.67], [1.335, 0.601, 17.673], [0.239, 8.909, 14.429], [6.343, 5.035, 21.994], [8.096, 7.52, 23.753], [6.338, 2.315, 21.815], [2.845, 5.032, 22.001], [8.384, 8.439, 17.088], [8.094, 6.153, 22.28], [4.745, 0.877, 20.062], [4.594, 4.716, 23.815], [7.087, 6.666, 17.649], [2.843, 8.81, 23.389], [8.777, 8.944, 19.155], [6.682, 1.009, 15.898], [1.089, 2.269, 23.772], [4.392, 6.444, 20.21], [10.182, 8.479, 11.709], [6.428, 2.104, 18.044], [6.345, 7.565, 21.801], [8.112, 2.161, 15.096], [1.108, 0.929, 20.151], [8.7, 3.752, 18.988], [10.36, 0.912, 14.327], [7.172, 4.651, 16.155], [4.596, 7.519, 23.753], [3.261, 9.462, 18.862], [7.156, 2.936, 19.772], [2.843, 10.287, 22.006], [4.618, 4.98, 16.109], [5.966, 4.496, 19.024], [4.593, 6.151, 22.28], [4.963, 3.507, 17.502], [7.453, 9.923, 14.712], [10.127, 4.526, 16.44], [6.202, 0.236, 11.364], [6.49, 6.27, 15.42], [4.085, 8.738, 17.083], [3.392, 7.132, 17.865], [5.37, 7.79, 15.995], [5.053, 8.6, 13.281], [3.411, 2.701, 18.286], [9.638, 6.832, 17.789], [2.44, 8.124, 13.252], [7.542, 10.301, 17.325], [3.831, 1.794, 14.254], [9.209, 9.902, 13.952], [6.449, 9.842, 13.085], [8.328, 3.89, 12.837], [2.428, 1.355, 15.262], [0.066, 0.288, 11.264], [6.683, 5.813, 13.524], [9.343, 2.387, 13.636], [2.708, 9.192, 15.945], [5.497, 0.762, 14.087], [8.027, 7.292, 15.403], [0.624, 7.554, 13.195]]}, "structure_after_r2SCAN": {"cell_angstrom": [10.5, 10.5, 29.0], "elements": "O O Si O Si O Si O O O O Si O Si O O Si O O O O O O Si O O O O Si O O O Si Si Si O O Si O O Si O Si O O Si Si O O Si O Si Si O Si Si O O O O O O O O O O O Si O O Si Si Hf O O Hf O Hf Hf O O O O O O Hf O Hf O O O O O Hf Hf O Hf Hf O O Hf Hf O O Hf Hf Hf O O Hf O Hf O O O O O O Hf Hf O O O Hf O Hf O O O O O O O O O O O O Hf O O O Hf Hf O O O Ta Ta O O O O O O O Ta Li Ta O O Li O Ta O O O Ta", "tags": "111000110001001010101111110011110111101001001100010100001011100110110101222222112212222211212222122111211211212111222212121211211121111121121121111111111111111111111111", "positions_angstrom": [[7.074, 2.594, 10.307], [4.053, 6.771, 8.983], [1.288, 5.771, 10.544], [10.055, 2.446, 8.972], [4.059, 4.326, 6.022], [10.076, 6.903, 7.813], [4.309, 7.706, 10.284], [5.151, 2.446, 15.593], [9.13, 8.247, 5.935], [6.52, 6.773, 7.777], [8.006, 0.011, 5.867], [3.321, 0.134, 11.131], [5.602, 4.932, 5.956], [1.937, 6.441, 5.714], [1.215, 7.215, 9.747], [5.473, 0.71, 6.604], [3.766, 7.586, 12.994], [7.048, 4.171, 8.009], [8.236, 7.836, 9.679], [9.766, 10.467, 7.72], [8.75, 0.484, 10.193], [3.334, 0.666, 12.643], [1.868, 0.38, 10.297], [2.708, 1.536, 9.391], [4.996, 4.222, 9.572], [8.834, 6.422, 11.99], [3.003, 5.303, 5.176], [2.064, 6.485, 7.339], [7.507, 1.212, 11.043], [3.629, 6.454, 14.098], [1.865, 2.841, 9.655], [4.091, 6.824, 11.605], [3.913, 1.186, 6.448], [8.701, 7.868, 11.237], [6.597, 4.003, 9.626], [0.235, 3.734, 14.061], [2.636, 5.062, 10.067], [9.46, 9.825, 6.23], [7.077, 5.118, 10.718], [7.665, 1.368, 8.061], [1.809, 9.397, 5.971], [7.661, 8.677, 12.161], [6.841, 5.403, 6.953], [6.835, 9.361, 7.98], [5.827, 8.126, 10.076], [0.35, 3.09, 10.233], [6.793, 7.977, 8.835], [0.389, 10.054, 5.446], [3.007, 0.001, 5.739], [0.61, 4.842, 15.174], [3.948, 2.685, 5.73], [3.796, 5.138, 8.984], [1.074, 7.456, 8.174], [0.328, 6.162, 5.409], [9.141, 1.09, 8.736], [9.542, 6.713, 6.287], [1.267, 6.105, 12.088], [3.537, 4.511, 7.502], [4.07, 1.307, 10.252], [2.193, 4.737, 15.539], [0.115, 4.696, 10.205], [3.166, 1.264, 7.894], [1.465, 8.93, 7.534], [3.793, 3.782, 13.691], [3.617, 9.128, 10.632], [2.218, 7.992, 5.209], [8.148, 1.15, 12.535], [3.571, 5.01, 14.773], [8.254, 5.712, 6.174], [10.459, 2.346, 11.599], [6.946, 0.243, 7.11], [7.681, 5.269, 12.245], [10.048, 8.805, 23.075], [3.044, 2.307, 21.506], [8.293, 4.711, 23.502], [8.296, 0.897, 21.987], [10.042, 2.31, 21.503], [4.795, 0.897, 21.99], [3.033, 1.102, 18.878], [8.081, 1.012, 19.745], [3.044, 7.555, 21.49], [1.296, 9.949, 23.507], [5.176, 10.538, 16.986], [8.299, 9.954, 23.508], [10.046, 5.028, 21.687], [6.546, 8.806, 23.079], [6.544, 10.282, 21.698], [1.297, 6.143, 21.97], [0.375, 6.324, 14.545], [8.351, 6.276, 19.802], [4.792, 9.953, 23.512], [1.007, 8.877, 19.238], [10.051, 7.556, 21.487], [3.046, 3.561, 23.088], [6.545, 3.564, 23.083], [8.293, 2.268, 23.459], [6.419, 6.791, 19.283], [10.044, 3.562, 23.085], [10.047, 10.282, 21.691], [10.193, 9.765, 16.749], [1.18, 10.484, 15.521], [8.692, 5.141, 17.503], [4.797, 2.266, 23.463], [5.904, 8.623, 18.751], [6.465, 10.499, 18.773], [1.296, 0.896, 21.985], [10.486, 10.475, 18.707], [1.339, 6.396, 19.796], [1.296, 7.507, 23.446], [10.099, 7.406, 19.42], [1.296, 4.705, 23.503], [2.874, 7.673, 19.386], [1.499, 0.729, 17.446], [0.21, 8.973, 14.378], [6.546, 5.029, 21.682], [8.298, 7.513, 23.441], [6.541, 2.308, 21.503], [3.047, 5.026, 21.689], [8.607, 8.515, 16.762], [8.296, 6.146, 21.968], [4.93, 0.908, 19.788], [4.797, 4.71, 23.504], [7.236, 6.826, 17.394], [3.045, 8.804, 23.078], [8.913, 9.011, 18.894], [6.778, 1.061, 15.737], [1.291, 2.262, 23.46], [4.574, 6.453, 19.89], [10.143, 8.526, 11.669], [6.593, 2.154, 17.801], [6.548, 7.559, 21.489], [8.273, 2.184, 15.013], [1.302, 1.002, 19.883], [8.919, 3.713, 18.86], [10.522, 0.977, 14.085], [7.305, 4.696, 16.085], [4.799, 7.512, 23.441], [3.391, 9.543, 18.584], [7.328, 2.948, 19.532], [3.046, 10.28, 21.694], [4.785, 5.1, 15.85], [6.293, 4.605, 18.732], [4.796, 6.145, 21.968], [5.186, 3.634, 17.26], [7.526, 9.925, 14.583], [10.21, 4.531, 16.449], [6.227, 0.249, 11.304], [6.651, 6.329, 15.317], [4.2, 8.829, 16.829], [3.482, 7.217, 17.564], [5.489, 7.841, 15.759], [4.973, 8.658, 13.207], [3.665, 2.821, 18.08], [9.79, 6.925, 17.498], [2.342, 8.36, 12.978], [7.659, 10.315, 17.097], [3.945, 1.928, 14.096], [9.266, 10.048, 13.78], [6.442, 9.825, 13.015], [8.327, 3.903, 12.736], [2.545, 1.533, 15.115], [0.142, 0.353, 11.31], [6.65, 5.821, 13.417], [9.438, 2.469, 13.534], [2.851, 9.311, 15.659], [5.574, 0.813, 13.96], [8.195, 7.327, 15.116], [0.604, 7.607, 13.175]]}, "run_times": ["melt and quench of 2 cells with the learned potential PET-MAD, 64 runs (168 atoms): 2,199 to 11,601 s each on 4 vCPUs (AMD EPYC, Intel Xeon).", "r²SCAN relaxation, 127 runs (168 atoms): 124 to 690 s each on 16 vCPUs (AMD EPYC, Intel Xeon).", "HSE06 single point, 4 runs (168 atoms): 436 to 1,161 s each on 16 vCPUs (AMD EPYC, Intel Xeon)."]}